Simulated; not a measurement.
{"formula": "La2Ni9In", "space_group": "Cmmm", "property": "relaxed structure and formation energy", "method": {"name": "r²SCAN", "program": "dft", "known_error": "On magnetic metals in our tests, it missed measured formation enthalpies by 0.08 eV per atom and volumes by 2% on average. Its competing phases and elements may have used any of our builds. Put on one zero, their energies agreed within 0.13 meV per atom in nine of ten, but about one magnetic run in fifty ended in another state."}, "notes": ["A learned potential took the relaxation's first steps, and DFT finished it. No distortion of lower symmetry was looked for, except any that an order of spins or orbitals brings, so the crystal may be unstable against one.", "The hull is built from a list of measured and predicted phases of these elements, in the same method. Most of those were relaxed by a learned potential and then loosely by DFT, which in a few left the potential's cell as it was.", "In our tests the cohesive energies of 22 transition metals missed by 0.4 eV per atom on average, and a compound carries its elements' errors in proportion.", "The states at the Fermi level are averaged over about 0.1 eV.", "A label such as Ni1 counts that element's sites, in the structure's order.", "The formation energy is relative to double hcp La, ferromagnetic fcc Ni and tetragonal In.", "Our list of phases has no other structure of this formula, so none was compared."], "caution": "Some of these results are doubtful; see the notes after them.", "values": {"formation_energy_eV_per_atom": -0.244, "energy_above_hull_meV_per_atom": 26, "cohesive_energy_eV_per_atom": 4.59, "band_gap_eV": 0.0, "states_at_fermi_level_per_eV_per_atom": 0.73, "unenhanced_sommerfeld_coefficient_mJ_per_K2_per_mol_of_atoms": 1.73, "density_g_per_cm3": 8.55, "volume_Å3_per_atom": 14.91, "magnetic_order": "ferromagnetic", "kind_of_order_is_decided_in_this_method": true, "net_moment_μB_per_formula_unit": 1.81, "dimensions_of_bonding": 3, "is_polar": false, "nearest_neighbours_Å": {"Ni–Ni": 2.41, "Ni–In": 2.55, "La–Ni": 2.82}, "neighbours": {"La": "16 Ni at 2.82 to 3.37 Å, 2 In at 3.32 Å and 1 La at 3.69 Å", "Ni1": "8 Ni (4 at 2.55 and 4 at 2.56 Å) and 4 La at 3.09 Å [distorted icosahedron]", "Ni2": "8 Ni (4 at 2.41, 2 at 2.48 and 2 at 2.55 Å) and 4 La at 3.14 Å [icosahedron]", "Ni3": "6 Ni (2 at 2.48 and 4 at 2.49 Å), 2 In at 2.55 Å and 4 La at 3.37 Å [distorted icosahedron]", "Ni4": "7 Ni at 2.41 to 2.75 Å, 1 In at 2.63 Å and 3 La (1 at 2.82 and 2 at 2.97 Å)", "In": "8 Ni (4 at 2.55 and 4 at 2.63 Å) and 4 La at 3.32 Å"}, "lowest_mixture_of_other_formulas": [{"formula": "LaNi5", "space_group": "P6/mmm", "share_of_atoms": 0.75, "formation_energy_eV_per_atom": -0.235, "structure_is_from": "the Materials Project"}, {"formula": "LaNi2In2", "space_group": "C2/m", "share_of_atoms": 0.179, "formation_energy_eV_per_atom": -0.449, "structure_is_from": "Alexandria"}, {"formula": "LaNi9In2", "space_group": "P4/mbm", "share_of_atoms": 0.071, "formation_energy_eV_per_atom": -0.195, "structure_is_from": "the Materials Project"}], "energy_above_that_mixture_meV_per_atom": 26}, "structure": {"cell": {"a": 4.968, "b": 8.901, "c": 8.092}, "sites": [["La", "4k", 0, 0, 0.2277], ["Ni", "2b", 0.5, 0, 0], ["Ni", "4e", 0.25, 0.25, 0], ["Ni", "4f", 0.25, 0.25, 0.5], ["Ni", "8n", 0, 0.3168, 0.2443], ["In", "2c", 0.5, 0, 0.5]], "relaxed_in": "r²SCAN", "before_relaxation": {"source": "a guess, made by putting other elements into another crystal's structure, and relaxing or resizing it with learned potentials", "space_group": "Cmmm", "cell": {"a": 4.975, "b": 8.883, "c": 8.096}, "sites": [["La", "4k", 0, 0, 0.2285], ["Ni", "2b", 0.5, 0, 0], ["Ni", "4e", 0.25, 0.25, 0], ["Ni", "4f", 0.25, 0.25, 0.5], ["Ni", "8n", 0, 0.3174, 0.2445], ["In", "2c", 0.5, 0, 0.5]]}}, "notes_on_the_results": {"notes": ["The relaxed crystal is itself among the listed phases, one built by analogy with a form of La₂Ni₉Al.", "DFT often gives a metal weak moments that the real one lacks, so this one's may not be real."]}, "run_times": {"relaxation_and_ground_state": ["The learned potential PET-OMat, first guess at the structure, which DFT may not use (12 atoms): 8 s on 4 vCPUs (Intel Xeon).", "r²SCAN single point, 11 runs (12 atoms): from 14 s (180 k-points, light settings) to 37 s (480 k-points) on 4 vCPUs (AMD EPYC), summing to 4.5 min.", "r²SCAN single point, 2 runs (12 atoms, spin-polarised): 22 s (180 k-points, light settings) and 25 s (480 k-points) on 16 vCPUs (AMD EPYC).", "r²SCAN relaxation, 2 runs (12 atoms, 240 k-points): 15 s (6 steps) and 23 s (spin-polarised, 5 steps) on 16 vCPUs (AMD EPYC).", "r²SCAN single point with band energies (12 atoms, 480 k-points, bands at 223 k-points, spin-polarised): 45 s on 16 vCPUs (AMD EPYC).", "Together these used 53 vCPU-minutes."]}}